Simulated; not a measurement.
{"formula": "BiGeTe3", "space_group": "P-31m", "property": "point defect", "of": {"defect": "interstitial H"}, "method": {"name": "HSE06 supercell at one k-point, with the atoms held where r²SCAN+rVV10 left them after a search in PBEsol, and corrected for its size", "program": "VASP 6.6.1, with our DFT code for the band gap and the permittivities, our DFT code for the step to the valence-band top, and pydefect 0.10.1 for the correction", "known_error": "Hydrogen's levels were 0.09 eV from measured ones on average in eight semiconductors. Any check of this hybrid's levels against measurement, here or in the notes, used r²SCAN's step from the supercell's highest filled level to the valence-band top. None was repeated with the hybrid's own step, which is used here. That step is calculated in our DFT code, and is taken to be the same in VASP."}, "notes": ["Only its likeliest places were calculated, so a lower one may have been missed. Only the nearest neighbours are listed, so longer bonds may be left out.", "The remaining notes are on the crystal's structure and ground state.", "Without spin–orbit coupling, the gap in r²SCAN+rVV10 of a compound of Pb, Bi or Po can be far wider than the real one, as it is in PbTe and Bi₂Te₃.", "With spin–orbit coupling a gap in r²SCAN+rVV10 is usually too narrow, so it needn't be nearer the real one than the gap without."], "caution": "Some of these results are doubtful; see the notes after them.", "values": {"host_band_gap_eV": 0.75, "stable_charges": [1, -1], "transition_levels": [{"charges": "+1/-1", "above_valence_band_eV": 0.37, "below_conduction_band_eV": 0.38}]}, "structure": {"cell": {"a": 7.359, "c": 7.258}, "sites": [["Bi", "2c", "1/3", "2/3", 0], ["Ge", "2e", 0, 0, 0.1661], ["Te", "6k", 0.3349, 0, 0.277]], "relaxed_in": "r²SCAN+rVV10", "starting_structure": "a calculated one, made by putting other elements into a structure from the Materials Project or the Crystallography Open Database and relaxing it with the learned potential PET-OMat"}, "ground_state": {"method": "r²SCAN+rVV10", "program": "our DFT code", "energy_above_hull_meV_per_atom": 0, "magnetic_order": "none"}, "notes_on_the_results": {"notes": ["Charges from +1 to −1 were calculated, in a supercell of 50 atoms whose images lie 10.3 Å apart. There, at one mean-value k-point, away from Γ, VASP relaxed 13 defect structures with PBEsol, and then, with r²SCAN+rVV10, the best at each charge that the defect held. A relaxation stops, often at its first step in the second functional, once it is predicted to gain under 4 meV more in the first or 8 meV in the second, and that gain is counted. One that runs out of steps may have up to 50 meV left. The size correction (after Kumagai and Oba) uses a static permittivity of 11 to 36 by axis, from our DFT code's perturbation theory with r²SCAN. That functional gives this crystal a direct gap of only 0.54 eV, so the permittivity is a rough one, from a coarse k-mesh that avoids the points of high symmetry.", "VASP then ran HSE06 on two of the defect's structures and on the perfect cell, with the atoms held. Those are the states that were stable in r²SCAN or might become so, and the hybrid hasn't tested any other charge. The valence-band top is the perfect cell's highest level, moved by HSE06's own step from its k-point to the true top, and the gap of 0.7 eV is HSE06's by our DFT code. Spin–orbit coupling is left out, and may narrow that gap by up to about 1 eV. The step from the perfect cell's highest filled level to the valence-band top is 0.36 eV, by two HSE06 runs in our DFT code on r²SCAN+rVV10's structures: the perfect supercell at its one k-point, and the crystal's own cell on a k-mesh. Having only one k-point shifts that level, usually downwards through the exact exchange, and counting the step from it cancels that error.", "As the Fermi level rises through the gap, the defect's charge goes from +1 to −1. (+1/−1) lies 0.37 eV above the valence-band top and 0.38 eV below the conduction-band bottom. It takes more than one electron at once (negative U), and there the charge 0 lies 0.36 eV higher by a hydrogen-like estimate.", "Counting from the valence-band top, the study from r²SCAN+rVV10's energies, in the same gap, has (+1/−1) at 0.32 eV.", "At a charge of +1, it has 2 Te at 1.84 to 2.14 Å. At a charge of −1, it has 1 Ge at 1.55 Å."]}, "run_times": {"this_property": ["Our DFT code, r²SCAN single point, 2 runs (10 atoms): 6 s (36 k-points) and 9 s (5×5×5 k-mesh) on 4 vCPUs (AMD EPYC).", "Our DFT code, r²SCAN single point with band energies (10 atoms, 81 k-points, bands at 66 k-points): 9 s on 16 vCPUs (AMD EPYC).", "Our DFT code, r²SCAN single point with band energies, 2 runs (10 atoms, 81 k-points): 10 s (bands at 22 k-points) and 10 s (bands at 21 k-points) on 4 vCPUs (AMD EPYC).", "Our DFT code, HSE06 single point with band energies (10 atoms, 4×4×4 k-mesh, bands at 1 k-point): 49 s on 16 vCPUs (AMD EPYC).", "Our DFT code, r²SCAN single point with band energies (10 atoms, 4×4×4 k-mesh, bands at 4 k-points): 7 s on 4 vCPUs (Intel Xeon Platinum 8488C).", "Our DFT code, r²SCAN DFPT permittivity and Born charges with their ground state (10 atoms, 3×3×3 k-mesh): 6.8 min on 4 vCPUs (Intel Xeon 6975P-C).", "Our DFT code, r²SCAN DFPT Γ-point phonons with their ground state (10 atoms, 3×3×3 k-mesh): 20 min on 4 vCPUs (AMD EPYC 9R45).", "pydefect, finite-size charge corrections, 15 runs: 2 to 3 s each on 4 vCPUs (AMD EPYC), summing to 34 s.", "Our DFT code, HSE06 single point of the perfect supercell for the step to the valence-band top (50 atoms, 1 k-point): 34 s on 16 vCPUs (Intel Xeon).", "Our DFT code, HSE06 single point with band edges for the step to the valence-band top (10 atoms, 64 k-points): 28 s on 16 vCPUs (Intel Xeon).", "Its runs, timed or not, include those on the perfect crystal, and the semilocal search for the defect's structures."]}}